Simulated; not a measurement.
{"formula": "MgZnSe2", "space_group": "P-4m2", "property": "point defect", "of": {"defect": "Al on Zn's site"}, "method": {"name": "r²SCAN+rVV10 supercell at one k-point, searched from several starting structures in PBEsol, corrected for its size, and set against HSE06's band edges, with the energies of the states that are stable or nearly so from a larger supercell of 96 atoms", "program": "VASP 6.6.1, with our DFT code for the band edges and the permittivity, and pydefect 0.10.1 for the correction", "known_error": "Twenty donors' levels were 0.15 eV from measured ones on average, but the seven deeper than 0.1 eV were 0.4 off and the worst 1.4; formation energies were 0.5 eV off for Schottky and Frenkel pairs, nearly all in halides, and a like calculation of neutral oxygen vacancies was 0.8 eV off; those tests had no larger supercell."}, "notes": ["Charges from +1 to −1 were calculated, in a supercell of 48 atoms whose images lie 10.8 Å apart. There, at one mean-value k-point, away from Γ, VASP relaxed nine defect structures with PBEsol, and then, with r²SCAN+rVV10, the best at each charge that the defect held. A relaxation stops, often at its first step in the second functional, once it is predicted to gain under 4 meV more in the first or 8 meV in the second, and that gain is counted. One that runs out of steps may have up to 50 meV left. The size correction (after Kumagai and Oba) uses a static permittivity of 7.8 to 8.1 by axis.", "A DX centre isn't ruled out, since the search has missed that deep state of charge −1 in other such donors. Only the nearest neighbours are listed, so longer bonds may be left out. HSE06 often makes so wide a gap too narrow, by a few tenths of an eV or, in the widest, by over 2 eV, so levels may lie further from one edge or both than is given, and one just inside the true gap may be missed. The edges' error also passes into the formation energies of charged states, and of those with a shallow or localised carrier.", "The remaining notes are on the crystal's structure and ground state.", "The gap in r²SCAN+rVV10 is typically 20 to 30% too narrow, by our tests."], "caution": "The crystal's structure or ground state is in some doubt; see the notes after the results.", "structure": {"cell": {"a": 4.08, "c": 5.817}, "sites": [["Mg", "1a", 0, 0, 0], ["Zn", "1c", 0.5, 0.5, 0.5], ["Se", "2g", 0, 0.5, 0.2629]], "relaxed_in": "r²SCAN+rVV10", "starting_structure": "an ordered model of a disordered alloy, made by putting other elements into a structure from the Materials Project or the Crystallography Open Database and relaxing it with the learned potential PET-OMat"}, "values": {"host_band_gap_eV": 2.94, "stable_charges": [1, 0], "further_charges_may_be_stable": true, "transition_levels": [{"charges": "+1/0", "above_valence_band_eV": 2.9, "below_conduction_band_eV": 0.04, "kind": "shallow donor"}], "formation_energy_with_fermi_level_at_valence_band_top_eV": {"+1": -1.88, "0": 1.02, "-1": 4.57}, "formation_energy_with_fermi_level_in_mid_gap_eV": -0.41, "growth_for_these_energies": {"favours_the_defect": "most", "chemical_potentials_from_elements_at_0_K_eV": {"Al": -0.1, "Zn": 0.0}, "in_equilibrium_with": ["the phases into which the crystal would decompose, in its place", "elemental Zn", "solid MgSe from the Materials Project", "solid ZnAl₂Se₄ from the Materials Project"]}}, "ground_state": {"method": "r²SCAN+rVV10", "program": "our DFT code", "energy_above_hull_meV_per_atom": 30, "magnetic_order": "none"}, "notes_on_the_results": {"notes": ["Aligned by the mean electrostatic potential, HSE06's valence-band top lies 0.34 eV below r²SCAN+rVV10's, and its conduction-band bottom 0.18 eV above r²SCAN+rVV10's, whose gap is 2.42 eV with the supercell's settings. Unless it is said below, a deep level stays put while those edges move, so its depth changes by that edge's shift.", "With r²SCAN+rVV10, VASP also relaxed the states that are stable or nearly so in a larger supercell, of 96 atoms whose images lie 14.2 Å apart, and corrected them likewise. That changed their energies by −0.01 eV at +1. The results include those changes, while the structures and any other state's energy are the first cell's. Counting from the valence-band top, the first cell alone gave (+1/0) shallow, about 0.038 eV from the conduction-band bottom by a hydrogen-like model.", "The level (+1/0) is shallow: no deeper state of its electron was found by a search that began in PBEsol, and a hydrogen-like model with a calculated band mass of 0.18 free-electron masses binds it by roughly 0.038 eV. No negative state was found to be stable in the gap (though the crossing (+1/−1) lies only 0.28 eV inside the conduction band).", "At a charge of +1, it has 4 Se at 2.40 Å, where Zn had 4 Se at 2.46 Å.", "At a charge of −1 it or the atoms near it can rearrange, but the best such structure that was found misses being stable by 0.60 eV where it comes nearest: it has 3 Se at 2.48 to 2.54 Å and 2 Mg at 2.85 Å, where Zn had 4 Se at 2.46 Å, and lies 1.4 Å off the site.", "These energies put the crystal 30 meV per atom above its competing phases of other formulas, which is within the functional's error, so it is taken as level with them, which narrows the chemical potentials' range or fixes them.", "With the Fermi level less than 1.88 eV above the valence-band top its energy is below zero, so it would form until it had pushed the Fermi level back.", "The remaining notes are on the crystal's structure and ground state.", "Another structure of this formula, one from Alexandria in space group Pna2_1, lies 6 meV per atom below the crystal."]}, "run_times": {"this_property": ["Our DFT code, r²SCAN single point, 2 runs (4 atoms): 5 s (96 k-points) and 6 s (392 k-points) on 4 vCPUs (AMD EPYC).", "Our DFT code, r²SCAN single point with band energies, 3 runs (4 atoms): from 4 s (96 k-points, bands at 3 k-points) to 8 s (96 k-points, bands at 78 k-points) on 4 vCPUs (AMD EPYC), summing to 17 s.", "Our DFT code, HSE06 single point with band energies (4 atoms, 108 k-points, bands at 1 k-point): 15 s on 16 vCPUs (AMD EPYC).", "Our DFT code, r²SCAN DFPT Γ-point phonons, permittivity and Born charges with their ground state (4 atoms, 150 k-points, further k-points of its own for the field's response): 31 s on 4 vCPUs (AMD EPYC).", "pydefect, finite-size charge corrections, 16 runs: 2 to 4 s each on 4 vCPUs (Intel Xeon), summing to 36 s.", "Its runs, timed or not, include those on the perfect crystal, and any on an element, but not those behind its hull of competing phases."]}}